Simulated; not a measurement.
{"formula": "KLaTe2", "space_group": "R-3m", "property": "lattice thermal conductivity", "of": {"temperature_K": 600}, "method": {"name": "the phonons' Boltzmann equation with three-phonon, four-phonon and isotope scattering, and wave-like tunnelling between branches, on forces from r²SCAN+rVV10", "program": "The DFT code, phono3py 4.13 and FourPhonon 1.3, with our own scripts for the force constants", "known_error": "In our tests near 300 K, some in PBEsol, crystals that were too anharmonic for this method or had imaginary modes came out at 0.3 to 4 times the measured value."}, "notes": ["Wavevectors q are in the reciprocal axes of the conventional cell.", "The values leave out spin–orbit coupling.", "The remaining notes are on the crystal's structure and ground state.", "The gap in r²SCAN+rVV10 is typically 20 to 30% too narrow, by our tests.", "With spin–orbit coupling a gap in r²SCAN+rVV10 is usually too narrow, so it needn't be nearer the real one than the gap without."], "caution": "Some of these results are doubtful; see the notes after them.", "structure": {"cell": {"a": 4.686, "c": 24.219}, "sites": [["K", "3a", 0, 0, 0], ["La", "3b", 0, 0, 0.5], ["Te", "6c", 0, 0, 0.2402]], "relaxed_in": "r²SCAN+rVV10", "starting_structure": "a measured one from the Crystallography Open Database"}, "values": {"conductivity_W_per_m_K": null}, "ground_state": {"method": "r²SCAN+rVV10", "program": "dft", "energy_above_hull_meV_per_atom": 0, "magnetic_order": "none"}, "notes_on_the_results": {"notes": ["The conductivity isn't settled, since in displacements as large as thermal motion's at 600 K the cubic forces are 32.2% of the harmonic ones, and we trust force constants of the lattice at rest only up to 30%. Its phonons' widths are on average 3.6% of their frequencies. The fitted force constants give no imaginary phonon.", "The solution itself came to 1.39 W/(m K), as a mean over directions. That and the figures below may be far off, and count as no values. In our tests, crystals that were too anharmonic mostly came out at 0.4 to 0.9 times their measured conductivities, but CuI at 4 times. The force constants were fitted to the forces in 108 randomly displaced supercells, with Born charges found by perturbation theory with r²SCAN.", "By direction, the solution came to 1.67 W/(m K) in the plane of a and b, and 0.83 along c.", "The heat capacity is 1.07 MJ/(m³ K). In displacements as large as classical thermal motion's, the cubic forces are 32% of the harmonic ones. The strongest bonds set that figure, which says little of a loosely held atom. Over all the modes, most of which carry little heat, the phonons' widths are on average 3.6% of their frequencies, and would be 1.9% without four-phonon scattering. Four-phonon collisions make 20% of the scattering of those that carry the heat.", "Half of the heat is carried by phonons below 48 cm⁻¹, and nine tenths below 95, in a spectrum that reaches 164. Half is carried by free paths of over 11 nm, in modes that hold 5.9% of the heat capacity. Half is carried by phonons that are faster than 1.5 km/s, and half by those that live longer than 6.9 ps. These medians follow whichever modes still carry the heat, so more scattering can raise them.", "By frequency, in steps of 20 cm⁻¹ from zero, the shares of the heat are 12, 25, 33, 12, 10 and 5%, with 4% above 120. By branch, counted from the lowest at each wavevector, the first 6 carry 24, 30, 27, 4, 4 and 3%, and the other 6 together 8%.", "These are the 8 modes with the largest shares of the heat on this mesh of 3,969 wavevectors, each with its number of equivalent wavevectors, its frequency, speed and lifetime, and their joint share: branch 1 at q = (0, 1/21, 1/3), ×6, 10 cm⁻¹, 1.8 km/s, 74 ps, 1.3%; branch 3 at q = (1/21, 0, 0), ×6, 14 cm⁻¹, 3.6 km/s, 19 ps, 1.2%; branch 2 at q = (1/21, 0, 1/3), ×6, 10 cm⁻¹, 1.8 km/s, 58 ps, 1.0%; branch 2 at q = (2/21, 0, 1/3), ×6, 15 cm⁻¹, 1.6 km/s, 84 ps, 0.9%; branch 3 at q = (1/21, 1/21, 0), ×6, 23 cm⁻¹, 3.4 km/s, 15 ps, 0.7%; branch 2 at q = (1/21, 0, 0), ×6, 8 cm⁻¹, 2.2 km/s, 28 ps, 0.7%; branch 3 at q = (0, 0, 1/3), ×2, 13 cm⁻¹, 2.8 km/s, 35 ps, 0.7%; branch 2 at q = (1/21, 1/21, 1/3), ×12, 16 cm⁻¹, 2.3 km/s, 14 ps, 0.6%. The modes nearest Γ also stand for the longer waves that the mesh misses, so their shares, and those of the lowest frequencies, depend on the mesh. The four-phonon rates are sampled at random, so the lifetime and share of a mode that is scattered mostly that way can be far off.", "It would be 33% higher without four-phonon scattering, 1% higher with one isotope of each element, and the same by relaxation times, which treat every collision as resisting the flow. Tunnelling between modes gives 7% of it, or 0.10 W/(m K), which is left out of the shares of the heat above. Our own correction for the longest sound waves, which phono3py's mesh samples poorly, gives 3% of the conductivity. In grains of 100 nm, whose walls scatter every phonon, it is 1.22 W/(m K), or 88% as much. That includes 0.10 W/(m K) of tunnelling, which was calculated again with the walls' scattering added to the modes' widths. Of the heat in those grains, tunnelling aside, half is carried below 50 cm⁻¹ and nine tenths below 98, and the lowest three branches carry 78%. With tunnelling, the conductivity within such a grain is 1.47 W/(m K) along a, 1.47 along b and 0.72 along c. Tunnelling isn't calculated again for the mean values without four-phonon scattering and with one isotope of each element, but is held at 0.10 W/(m K).", "By the fitted force constants, the lowest optical mode at Γ is 89 cm⁻¹, moving the atoms mostly perpendicular to c, with 100% of its kinetic energy on Te; and the lowest mode of the waves that double the cell, at q = (0, 0, 3/2), is 31 cm⁻¹, moving the atoms mostly perpendicular to c, with 59% of its kinetic energy on Te and 41% on La. Under 40 cm⁻¹ the fit can be off by tens of cm⁻¹, and can hide a weak instability. A mode can be low because its atoms are heavy, so these shares needn't show which atom is held most loosely.", "A separate calculation of its harmonic spectrum, by frozen waves, found no imaginary mode at its own wavevectors."]}, "run_times": {"this_property": ["Drawing of randomly displaced supercells: 1 s on 4 vCPUs (AMD EPYC).", "r²SCAN+rVV10 single point, 74 runs: from 12 s (16 atoms, 2×2×2 k-mesh) to 33 s (24 atoms, 8 k-points) on 4 vCPUs (AMD EPYC), summing to 28 min.", "r²SCAN+rVV10 single point, 38 runs: from 10 s (28 atoms, 2×2×2 k-mesh) to 24 s (32 atoms, 18 k-points) on 16 vCPUs (AMD EPYC), summing to 8.7 min.", "r²SCAN DFPT permittivity and Born charges with their ground state (4 atoms, 108 k-points, further k-points of its own for the field's response): 37 s on 4 vCPUs (AMD EPYC).", "phono3py and FourPhonon, phonon Boltzmann transport with three-phonon scattering and randomly sampled four-phonon processes, after a fit of force constants to given forces (4 atoms, 3,969 three-phonon q-points): 3.9 min on 16 vCPUs (AMD EPYC).", "Together these used 5.3 vCPU-hours."]}}